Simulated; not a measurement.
{"formula": "YRhGe2", "space_group": "R-3m", "property": "relaxed structure and formation energy", "method": {"name": "r²SCAN", "program": "dft", "known_error": "On alloys and other crystals with few anions or none in our tests, it missed measured formation enthalpies by 0.05 eV per atom and volumes by 1.5% on average. Its competing phases and elements may have used any of our builds. Put on one zero, their energies agreed within 0.13 meV per atom in nine of ten, but about one magnetic run in fifty ended in another state."}, "notes": ["A learned potential took the relaxation's first steps, and DFT finished it. No distortion of lower symmetry was looked for, except any that an order of spins or orbitals brings, so the crystal may be unstable against one.", "The hull is built from a list of measured and predicted phases of these elements, in the same method. Most of those were relaxed by a learned potential and then loosely by DFT, which in a few left the potential's cell as it was.", "In our tests the cohesive energies of 22 transition metals missed by 0.4 eV per atom on average, and a compound carries its elements' errors in proportion.", "The states at the Fermi level are averaged over about 0.1 eV.", "The formation energy is relative to hcp Y (ferromagnetic in r²SCAN, unlike the real metal; the moments lower that metal by about 40 meV per Y atom), fcc Rh and diamond Ge."], "values": {"formation_energy_eV_per_atom": -0.819, "energy_above_hull_meV_per_atom": 76, "cohesive_energy_eV_per_atom": 5.15, "band_gap_eV": 0.0, "states_at_fermi_level_per_eV_per_atom": 0.42, "unenhanced_sommerfeld_coefficient_mJ_per_K2_per_mol_of_atoms": 0.98, "density_g_per_cm3": 7.53, "volume_Å3_per_atom": 18.59, "magnetic_order": "none", "dimensions_of_bonding": 3, "is_polar": false, "nearest_neighbours_Å": {"Rh–Ge": 2.53, "Y–Ge": 2.94}, "neighbours": {"Y": "8 Ge (6 at 2.94 and 2 at 3.29 Å)", "Rh": "6 Ge at 2.53 Å", "Ge": "3 Rh at 2.53 Å, 3 Ge at 2.88 Å and 4 Y (3 at 2.94 and 1 at 3.29 Å)"}, "shortest_distances_of_other_pairs_Å": {"Y–Rh": 3.46}, "lowest_mixture_of_other_formulas": [{"formula": "Y5Rh4Ge10", "space_group": "P4/mbm", "share_of_atoms": 0.792, "formation_energy_eV_per_atom": -0.863, "structure_is_from": "the Materials Project"}, {"formula": "YRh2Ge2", "space_group": "I4/mmm", "share_of_atoms": 0.208, "formation_energy_eV_per_atom": -0.955, "structure_is_from": "the Materials Project"}], "energy_above_that_mixture_meV_per_atom": 63}, "structure": {"cell": {"a": 4.152, "c": 14.939}, "sites": [["Y", "3a", 0, 0, 0], ["Rh", "3b", 0, 0, 0.5], ["Ge", "6c", 0, 0, 0.2199]], "relaxed_in": "r²SCAN", "before_relaxation": {"source": "a calculated one from the Alexandria database", "space_group": "R-3m", "cell": {"a": 4.205, "c": 14.784}, "sites": [["Y", "3a", 0, 0, 0], ["Rh", "3b", 0, 0, 0.5], ["Ge", "6c", 0, 0, 0.2204]]}}, "notes_on_the_results": {"notes": ["The crystal lies 76 meV per atom above another structure of this formula, one built by analogy with a form of YIrGe₂, in space group Immm. That structure has a formation energy of −0.895 eV per atom and 18.8 Å³ per atom, and is listed with 16 atoms in its primitive cell. On its own mesh of k-points, that structure's gap is zero in r²SCAN.", "No lower state came from starting with parallel or opposed spins."]}, "run_times": {"relaxation_and_ground_state": ["The learned potential PET-MAD, first guess at the structure, which DFT may not use (4 atoms): 14 s on 4 vCPUs (AMD EPYC).", "r²SCAN single point, 7 runs: from 7 s (4 atoms, 500 k-points, light settings) to 18 s (8 atoms, 392 k-points, spin-polarised, light settings) on 4 vCPUs (Intel Xeon), summing to 67 s.", "r²SCAN single point, 2 runs (8 atoms, spin-polarised, light settings): 5 s (250 k-points) and 6 s (392 k-points) on 16 vCPUs (AMD EPYC).", "r²SCAN relaxation (4 atoms, 675 k-points, 5 steps): 16 s on 4 vCPUs (Intel Xeon).", "r²SCAN relaxation (4 atoms, 3,125 k-points, 5 steps): 17 s on 16 vCPUs (Intel Xeon).", "r²SCAN single point with band energies (4 atoms, 675 k-points, bands at 317 k-points): 14 s on 4 vCPUs (Intel Xeon).", "Together these used 15 vCPU-minutes."]}}